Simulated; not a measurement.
{"formula": "Ag5In2", "space_group": "C2/c", "property": "Bader charges", "method": {"name": "r²SCAN, with Bader's analysis of the density", "program": "our DFT code", "known_error": "In our tests on over 100 crystals, our DFT code's and VASP's mean charges of an element differed by 0.01 e in the median, and by about 0.3 e at most, in perchlorates, where our DFT code's match a calculation with all the electrons."}, "notes": ["Sites are numbered by element in the order of the structure's list, and are given only where an element's atoms differ by 0.05 e or more.", "A Bader charge is not an oxidation state: in a salt it's usually smaller, and in an alloy it also counts how the atoms share the space.", "Our own script averages the atoms' charges, and gives any maximum of the density on a bond between two like atoms of a non-metal or metalloid to those atoms.", "Electrons between the atoms, as in an electride, count as an atom's unless the density has a maximum there."], "values": {"mean_charges_e": {"Ag": -0.11, "In": 0.28}, "charges_of_unlike_sites_e": {"Ag1": -0.2, "Ag2": -0.11, "Ag3": -0.07}, "mean_basin_volumes_Å3": {"Ag": 18.5, "In": 19.7}}, "structure": {"cell": {"a": 17.701, "b": 5.118, "c": 5.822, "beta": 91.45}, "sites": [["Ag", "4e", 0, 0.093, 0.25], ["Ag", "8f", 0.1452, 0.089, 0.528], ["Ag", "8f", 0.2184, 0.4183, 0.182], ["In", "8f", 0.0785, 0.3964, 0.8942]], "relaxed_in": "r²SCAN", "starting_structure": "a calculated one from the Alexandria database"}, "ground_state": {"method": "r²SCAN", "program": "our DFT code", "energy_above_hull_meV_per_atom": 36, "magnetic_order": "none"}, "notes_on_the_results": {"notes": ["The remaining notes are on the crystal's structure and ground state.", "Another structure of this formula, one from Alexandria in space group Cccm, lies 13 meV per atom below the crystal."]}, "run_times": {"this_property": ["Our DFT code, r²SCAN single point with Bader charges (14 atoms, 405 k-points): 28 s on 16 vCPUs (Intel Xeon)."]}}